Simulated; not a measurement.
{"formula": "Li14Cr2N8H", "space_group": "P-3", "property": "relaxed structure and formation energy", "method": {"name": "r²SCAN", "program": "dft", "known_error": "On magnetic metals in our tests, it missed measured formation enthalpies by 0.08 eV per atom and volumes by 2% on average. Its competing phases and elements may have used any of our builds. Put on one zero, their energies agreed within 0.13 meV per atom in nine of ten, but about one magnetic run in fifty ended in another state."}, "notes": ["A learned potential took the relaxation's first steps, and DFT finished it. No distortion of lower symmetry was looked for, except any that an order of spins or orbitals brings, so the crystal may be unstable against one.", "The hull is built from a list of measured and predicted phases of these elements, in the same method. Most of those were relaxed by a learned potential and then loosely by DFT, which in a few left the potential's cell as it was.", "In our tests the cohesive energies of 22 transition metals missed by 0.4 eV per atom on average, and a compound carries its elements' errors in proportion.", "The states at the Fermi level are averaged over about 0.1 eV.", "A label such as Li1 counts that element's sites, in the structure's order.", "The formation energy is relative to bcc Li, antiferromagnetic bcc Cr, N₂ molecules and H₂ molecules.", "Our list of phases has no other structure of this formula, so none was compared.", "r²SCAN can give a metal moments that are too large, or that the real one lacks, and can choose the wrong order."], "caution": "Some of these results are doubtful; see the notes after them.", "values": {"formation_energy_eV_per_atom": -0.74, "energy_above_hull_meV_per_atom": 0, "cohesive_energy_eV_per_atom": 3.53, "band_gap_eV": 0.0, "states_at_fermi_level_per_eV_per_atom": 0.35, "unenhanced_sommerfeld_coefficient_mJ_per_K2_per_mol_of_atoms": 0.82, "density_g_per_cm3": 2.19, "volume_Å3_per_atom": 9.53, "magnetic_order": "ferromagnetic", "kind_of_order_is_decided_in_this_method": false, "net_moment_μB_per_formula_unit": 1.0, "dimensions_of_bonding": 3, "is_polar": false, "nearest_neighbours_Å": {"Cr–N": 1.76, "Li–N": 2.01, "Li–H": 2.22}, "neighbours": {"Li1 and Li2": "3 N at 2.01 to 2.11 Å and 1 H at 2.22 to 2.23 Å [LiN₃H, with angles of 89 to 140°]", "Li3": "4 N at 2.05 to 2.15 Å [LiN₄, with angles of 86, 106, 109 and 133°]", "Cr": "4 N (3 at 1.76 and 1 at 1.78 Å) [CrN₄ tetrahedron]", "N1 and N2": "1 Cr at 1.76 to 1.78 Å and 6 Li at 2.01 to 2.15 Å", "H": "8 Li (6 at 2.22 and 2 at 2.23 Å)"}, "shortest_distances_of_other_pairs_Å": {"Li–Li": 2.33, "Li–Cr": 2.48}, "lowest_mixture_of_other_formulas": [{"formula": "Li7CrN4", "space_group": "P4_2/nmc", "share_of_atoms": 0.48, "formation_energy_eV_per_atom": -0.735, "structure_is_by_analogy": true}, {"formula": "Li6CrN4", "space_group": "P4_2/nmc", "share_of_atoms": 0.44, "formation_energy_eV_per_atom": -0.79, "structure_is_from": "the Materials Project"}, {"formula": "LiH", "space_group": "Fm-3m", "share_of_atoms": 0.08, "formation_energy_eV_per_atom": -0.468, "structure_is_from": "the Materials Project"}], "energy_above_that_mixture_meV_per_atom": -2}, "structure": {"cell": {"a": 5.776, "c": 8.241}, "sites": [["Li", "2c", 0, 0, 0.2702], ["Li", "6g", 0.0467, 0.3805, 0.097], ["Li", "6g", 0.0729, 0.6931, 0.4119], ["Cr", "2d", "1/3", "2/3", 0.7371], ["N", "2d", "1/3", "2/3", 0.9527], ["N", "6g", 0.0586, 0.6923, 0.6676], ["H", "1a", 0, 0, 0]], "relaxed_in": "r²SCAN", "before_relaxation": {"source": "a guess, made by putting other elements into another crystal's structure, and relaxing or resizing it with learned potentials", "space_group": "P-3", "cell": {"a": 5.8, "c": 8.252}, "sites": [["Li", "2c", 0, 0, 0.2696], ["Li", "6g", 0.0451, 0.3787, 0.0964], ["Li", "6g", 0.0706, 0.6917, 0.4119], ["Cr", "2d", "1/3", "2/3", 0.7373], ["N", "2d", "1/3", "2/3", 0.9525], ["N", "6g", 0.0597, 0.6923, 0.6678], ["H", "1a", 0, 0, 0]]}}, "notes_on_the_results": {"notes": ["Through its 3 N and 1 H, Li1 shares edges with 6 Li, and corners with 10 Li (Li–N/H–Li 106 to 180°) and 3 Cr. Through its 3 N and 1 H, Li2 shares edges with 4 Li and 1 Cr, and corners with 14 Li (Li–N/H–Li 89 to 180°) and 1 Cr. Through its 4 N, Li3 shares edges with 4 Li and 1 Cr, and corners with 12 Li (Li–N–Li 84 to 166°) and 2 Cr. Through its 4 N, Cr shares edges with 6 Li, and corners with 12 Li.", "The relaxed crystal is itself among the listed phases, one built by analogy with a form of Li₁₄Cr₂ON₈.", "The magnetic order is undecided, since the lowest states are too close to rank with confidence.", "Its Fermi level lies about 0.2 eV above a gap of about 2.2 eV, with 1 electron between them for every 25 atoms. A functional without exact exchange, or a high symmetry, can spread out a carrier that the real crystal traps.", "Without a U, r²SCAN may turn an insulating nitride with moments into a metal: in our tests HSE06 opened a gap of over 0.3 eV in 12 of 40 such metals."]}, "run_times": {"relaxation_and_ground_state": ["The learned potential PET-OMat, first guess at the structure, which DFT may not use (25 atoms): 7 s on 4 vCPUs (Intel Xeon).", "r²SCAN single point (25 atoms, 48 k-points, spin-polarised): 21 s on 4 vCPUs (Intel Xeon).", "r²SCAN single point, 13 runs (light settings): from 6 s (25 atoms, 144 k-points) to 65 s (50 atoms, 72 k-points, spin-polarised) on 16 vCPUs (Intel Xeon), summing to 5.5 min.", "r²SCAN relaxation, 5 runs (spin-polarised): from 22 s (25 atoms, 375 k-points, 2 steps) to 2.4 min (50 atoms, 96 k-points, 5 steps) on 16 vCPUs (Intel Xeon), summing to 5.1 min.", "r²SCAN single point, 2 runs (25 atoms, spin-polarised, light settings): 26 s (144 k-points) and 30 s (150 k-points) on 16 vCPUs (Intel Xeon).", "r²SCAN single point with band energies, 3 runs (25 atoms, 384 k-points, spin-polarised): from 24 s (bands at 19 k-points) to 44 s (bands at 29 k-points) on 16 vCPUs (Intel Xeon), summing to 1.7 min.", "Together these used 3.6 vCPU-hours."]}}